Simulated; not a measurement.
{"formula": "WMo3", "space_group": "Cmcm", "property": "surface energy and work function", "of": {"face": "(1 1 0)", "termination": "2 Mo, with WMo at 1.29 Å beneath it as cut"}, "method": {"name": "r²SCAN on a slab", "program": "dft", "known_error": "In our r²SCAN tests, work functions were 0.2 eV too low on average and up to 0.7 (37 faces of 16 crystals), and five elements' mean surface energies within 21% of measurement; compounds' are untested."}, "notes": ["The surface stress is rough: in our test on one face of a metal, it went from 0.8 to 1.9 N/m with the mesh and the thickness.", "The cut breaks 49.2 Mo–Mo (2.73 to 3.16 Å) and 16.4 W–Mo (2.74 to 3.16 Å) bonds per nm², for the two new faces together.", "The slab is bare and stoichiometric. A learned potential (PET-OMat) chose its cut and starting positions, from which r²SCAN relaxed it. A reconstruction may have been missed, and no other thickness was tried.", "The values leave out spin–orbit coupling."], "values": {"surface_energy_J_per_m2": 3.18, "work_function_eV": 4.1, "tensile_surface_stress_averaged_over_directions_N_per_m": 2.6, "outer_atoms_move_out_from_slab_middle_A": {"Mo": -0.19}}, "structure": {"cell": {"a": 6.311, "b": 8.927, "c": 4.462}, "sites": [["W", "4c", 0, 0.1243, 0.25], ["Mo", "4c", 0, 0.6257, 0.25], ["Mo", "8g", 0.2496, 0.375, 0.25]], "relaxed_in": "r²SCAN", "starting_structure": "a calculated one from the Alexandria database", "slab": {"atoms": 24, "thickness_A": 15.5, "surface_cell": {"a": 4.46, "b": 5.47, "gamma": 90.0}}}, "ground_state": {"method": "r²SCAN", "program": "dft", "energy_above_hull_meV_per_atom": 3, "magnetic_order": "none"}, "run_times": {"this_property": ["The learned potential PET-OMat, first guess at the structure, which DFT may not use (8 atoms): 10 s on 4 vCPUs (AMD EPYC).", "The learned potential PET-OMat, screening and relaxations of candidate slabs, 3 runs (at most 112 atoms): from 29 s (1 face) to 71 s (12 faces) on 16 vCPUs, summing to 2.4 min.", "r²SCAN relaxation in a fixed cell, 3 runs (24 atoms, cell with vacuum): from 18 s (49 k-points, 5 steps) to 30 s (63 k-points, 5 steps) on 16 vCPUs, summing to 75 s.", "r²SCAN single point, 6 runs: from 13 s (8 atoms, 1,500 k-points) to 28 s (24 atoms, 130 k-points, cell with vacuum) on 16 vCPUs (AMD EPYC), summing to 2.0 min.", "Together these used 92 vCPU-minutes.", "These runs were for 3 cuts of its faces together."]}}